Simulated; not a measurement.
{"formula": "Cu2GeS3", "space_group": "Cc", "property": "sound speeds, the Debye temperature, and rough estimates of the thermal conductivity", "method": {"name": "Christoffel's equation for sound, starting from the crystal as relaxed in optB88-vdW", "program": "VASP 6.6.1", "run_in": "optB88-vdW", "by_quantity": ["Debye temperature, longitudinal speed of sound, transverse speed of sound: optB88-vdW, from the elastic constants"], "in_general": "The elastic constants, from strained cells in the ground state's own method, give the speeds and the Debye temperature. Cahill's model gives the conductivity of a glass, and Slack's formula a rough one for the crystal, with no scattering calculated and the anharmonicity guessed from Poisson's ratio. In our test on 51 measured crystals, with r²SCAN's elastic constants, Slack's was typically off by a factor of 2.6, either way. The ground state's own program gives the stresses. Our own scripts fit the elastic constants to them, and apply the published formulas."}, "structure": {"cell": {"a": 6.495, "b": 11.332, "c": 6.536, "beta": 109.07}, "sites": [["Cu", "4a", 0, 0.084, 0], ["Cu", "4a", 0.0083, 0.2515, 0.4998], ["Ge", "4a", 0.0219, 0.4124, 0.0183], ["S", "4a", 0.3808, 0.0832, 0.1318], ["S", "4a", 0.3838, 0.2481, 0.628], ["S", "4a", 0.3879, 0.4152, 0.1259]], "relaxed_in": "optB88-vdW", "starting_structure": "a calculated one from the Materials Project"}, "values": {"longitudinal_sound_speed_of_a_polycrystal_in_km/s": 5.16, "shear_sound_speed_of_a_polycrystal_in_km/s": 2.7, "Debye_mean_of_the_sound_speeds_in_km/s": 2.99, "highest_sound_speed_in_any_direction_in_km/s": 5.59, "lowest_sound_speed_in_any_direction_in_km/s": 2.13, "acoustic_impedance_of_a_polycrystal_in_MRayl": 22.3, "Debye_temperature_from_the_elastic_constants_in_K": 334, "least_lattice_thermal_conductivity_at_300_K_by_Cahill's_model_in_W/(m_K)": 0.75, "lattice_thermal_conductivity_at_300_K_by_Slack's_formula_in_W/(m_K)": 2.8}, "notes_on_the_results": {"notes": ["Sound, from the elastic constants by VASP's optB88-vdW: in a polycrystal 5.16 km/s lengthwise and 2.70 in shear, from a bulk modulus of 72.7 GPa, a shear modulus of 31.6 GPa and a density of 4.32 g/cm³. Its acoustic impedance is 22.3 MRayl.", "The three waves' speeds in km/s are 5.46, 2.92 and 2.43 along a; 5.43, 3.16 and 2.13 along b; 5.21, 2.79 and 2.44 along c. Over all directions they range from 2.13 to 5.59.", "Debye temperature: 334 K, from a mean speed of 2.99 km/s, which is over the single crystal's directions and weights the slowest waves most.", "Cahill's model gives 0.75 W/(m K) at 300 K for the conductivity that its lattice would have as a glass, which is roughly the least that it could have.", "Slack's formula gives 2.8 W/(m K) at 300 K, for 12 atoms in the primitive cell and a Grüneisen parameter of 1.84, which is only guessed from Poisson's ratio, 0.31. No scattering of phonons was calculated."]}, "run_times": {"this_calculation": ["The learned potential PET-OMat, finite-difference Hessian to precondition DFT's relaxation, 8 runs (12 atoms): 9 to 12 s each on 4 vCPUs (AMD EPYC), summing to 84 s.", "VASP, optB88-vdW relaxation in a fixed cell for the elastic constants, 8 runs (12 atoms, 9×9×9 k-mesh, 3 steps): 16 to 48 min each on 16 vCPUs, summing to 4.0 h.", "Together these used 64 vCPU-hours."]}}